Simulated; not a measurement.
{"formula": "SrPt4P6", "space_group": "C2/c", "property": "pair of antisites", "of": {"defect": "Pt and Sr on each other's sites", "charge": 0}, "method": {"name": "r²SCAN supercell, relaxed in a fixed cell", "program": "dft", "known_error": "It wasn't checked against measurement; in our tests larger cells changed it by up to 0.52 eV, and may change it by more where the two atoms aren't neighbours or leave their sites."}, "notes": ["Two nearby atoms of unlike elements, from among Pt and Sr, were exchanged in a supercell of 88 atoms that repeats every 11.5 Å, and all atoms were relaxed in the fixed cell.", "Only the neutral defect was calculated, though in a crystal with a gap a charged one may cost less.", "An element's sites are numbered in the order in which the structure lists them.", "The values leave out spin–orbit coupling."], "values": {"energy_to_exchange_two_nearby_atoms_eV": 6.36}, "structure": {"cell": {"a": 8.299, "b": 8.016, "c": 11.497, "beta": 90.66}, "sites": [["Sr", "4e", 0, 0.0994, 0.25], ["Pt", "4a", 0, 0, 0], ["Pt", "4b", 0, 0.5, 0], ["Pt", "8f", 0.2148, 0.2076, 0.7502], ["P", "8f", 0.1094, 0.4794, 0.6947], ["P", "8f", 0.1376, 0.2461, 0.9488], ["P", "8f", 0.2493, 0.365, 0.447]], "relaxed_in": "r²SCAN", "starting_structure": "a calculated one from the Materials Project"}, "ground_state": {"method": "r²SCAN", "program": "dft", "energy_above_hull_meV_per_atom": 0, "magnetic_order": "none"}, "notes_on_the_results": {"notes": ["The cheapest pair that stays exchanged is Pt3–Sr (2.83 Å), whose exchange takes 6.36 eV.", "The mean distance to the atoms that were nearest to each site goes from 2.40 to 2.98 Å with Sr on Pt3's site (4 P) and from 2.95 to 2.75 Å with Pt on Sr's site (5 Pt and 1 Sr, which end at 2.67 to 2.82 Å). The distances that shorten by 0.4 Å or more, to under 3.6 Å, are 1 P–Sr from 3.56 to 3.04 Å, 1 Pt–Sr from 4.05 to 3.46 Å, 1 P–Sr from 3.68 to 3.16 Å, 1 P–Sr from 3.84 to 3.19 Å, 1 Pt–Sr from 4.38 to 3.57 Å, 1 P–Pt from 3.68 to 2.67 Å and 5 more, which may include new bonds. In all, 1 Sr and 2 P move by 0.8 to 1.0 Å.", "The crystal's gap in r²SCAN is 0.53 eV, and the swap leaves 2.0 empty states in it, about 0.3 eV above the valence band (from −0.2 to 0.5 eV in this cell).", "A learned potential (PET-OMat) gave DFT its first guesses. It also pushed the atoms around this pair to look for other minima, and the lowest that it reached in that way led DFT to the form that counts. Also relaxed: Pt1–Sr (5.96 Å), 0.67 eV higher; Pt1–Sr (6.01 Å), 1.18 eV higher. Pt1–Sr (2.98 Å) and Pt3–Sr (3.04 Å) don't count, since on relaxing one of the two atoms goes back to its own site. But the exchange of Pt1–Sr (2.98 Å) then leaves another defect, with an atom of Pt 2.5 Å from the nearest Pt site. That takes only about 5.1 eV, on the relaxation's k-points and with no further check, so the crystal may disorder more easily than its swap suggests. A further pair was relaxed only with that potential, which puts Pt2–Sr (4.31 Å) higher, though it can misrank them.", "The remaining notes are on the crystal's structure and ground state.", "At its size, the gap in r²SCAN is typically 20 to 40% too narrow, by our tests, and can be under half the real one."]}, "run_times": {"this_property": ["The learned potential PET-OMat, relaxations of a supercell with an antisite pair, 2 runs (88 atoms): 84 s (4 defect positions) and 95 s (2 defect positions) on 16 vCPUs (AMD EPYC).", "r²SCAN relaxation in a fixed cell, 10 runs (88 atoms, 9 k-points): from 42 s (5 steps) to 5.2 min (16 steps) on 16 vCPUs, summing to 25 min.", "r²SCAN single point, 13 runs (88 atoms): from 90 s (9 k-points, spin-polarised) to 11 min (32 k-points, spin-polarised) on 16 vCPUs, summing to 44 min.", "r²SCAN single point (22 atoms, 36 k-points): 30 s on 4 vCPUs (Intel Xeon).", "Together these used 19 vCPU-hours.", "Its runs, timed or not, include those on the perfect crystal."]}}